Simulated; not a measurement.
{"step": "AlBr2I* → AlBr2* + I*", "face": "Al₃Sc(111)", "about": "Part of a network of reactions for the thermal atomic layer deposition of Al3Sc on itself. The slab was cut from the crystal at rev-vdW-DF2's lattice (a = 4.094 Å), and is 7.3 Å thick, with its lowest 50% of atoms held and Al and Sc outermost. In rev-vdW-DF2 it had the lowest surface energy of 9 endings of 5 low-index faces that aren't polar, each in its smallest cell, at chemical potentials midway between those of the film's equilibria with its two neighbouring solids. In rev-vdW-DF2's tests of this slab with Cl, CO and an adatom, a finer k-mesh than the energies' moved an energy of adsorption by up to 0.03 eV (2.3%), a wider cell (where the site was the same) by 0.04 eV (2.8%), and more held layers by 0.11 eV (7.6%), where the percentages are of those energies' mean size.", "method": "Plane-wave PAW DFT in our DFT code. rev-vdW-DF2 made the structures and vibrations, from starts that learned potentials proposed, and r²SCAN+rVV10, optB88-vdW and RPBE are single points on those structures. optB88-vdW is close kin to rev-vdW-DF2, so their agreement shows little, and RPBE has no dispersion, so it binds large fragments too weakly. A star marks what is adsorbed. Each fragment is alone in its cell on a clean face, where a film that grows is crowded and rough. Energies are electronic, with no zero-point energy unless they say so. The slab is Al48Sc16, with its lowest 32 atoms held, in a cell of 1.16 nm² by 25 Å, with a dipole correction. Its k-mesh is 2×2 shifted for structures and 3×3 shifted for energies, which are extrapolated from a Gaussian smearing of 0.2 eV. Each energy had a search for lower electronic states. rev-vdW-DF2's also tested for a magnet, and the other methods have spin only where it found one. Wavenumbers are with the slab held still, so by the reduced mass the stretch of a bond to one of its atoms is too low, by up to about half where that atom is much the lighter. Reactants and products are each at their lowest found, and apart, from runs that aren't among those timed here. Free molecules and solids were relaxed in rev-vdW-DF2 too, in cells and meshes of their own, and each method has one cutoff for them and the slab. Atoms count as bonded within 1.22 times the sum of their covalent radii plus 0.1 Å, and hollows of different stacking aren't told apart.", "search": "The learned potential PET-MAD began 18 scans and 40 guesses with the bonds half made, and refined the lowest, which it also tried at 24 other places. Another learned potential climbed from 32 copies of the lowest tops. DFT tried 4 of the lowest paths, and a lower one may exist. Moves between sites and conformers are taken to be faster than the step. One calculator jumped between all these structures, which is the likely cause of any warning on its trajectory's energy.", "known_errors": ["Against 15 barriers of small molecules on Ru, Rh, Ir and NiAl, derived from measurements (three are those of functionals that match molecular beams, one of them RPBE), the mean absolute error was 0.41 eV (46% of the mean size) in rev-vdW-DF2, 0.50 (55%) in r²SCAN+rVV10, 0.35 (39%) in optB88-vdW and 0.16 (18%) in RPBE. On average rev-vdW-DF2 put the 7 from the gas 0.56 eV (77%) too low, the 5 splittings on the surface 0.29 eV (31%) too low and the 3 recombinations 0.28 eV (22%) too high. In rev-vdW-DF2, 29 differences between them of over 0.2 eV (0.87 on average) were 58% off, and 86% had the right sign. So rev-vdW-DF2 missed our pass mark (0.2 eV and 25%, with differences under 50% off and 85% right in sign). RPBE met it. Trends between faces are barely tested. No measured case had a halogen, a precursor or a large ligand, or was on Mo or a silicide.", "In all 26 whole reactions that were checked against tabulated enthalpies (of metal halides, carbonyls and RuO₄), all four methods put the way from the gaseous precursor to the film too far uphill, by a mean 1.6 to 1.9 eV a molecule (47% to 57% of the mean size). Their spread doesn't show this error, and how it's shared among the steps is unknown.", "A random 162 steps were searched again on PET-MAD alone, about three times as hard and from another seed. In rev-vdW-DF2 its top was over 0.1 eV lower (about 14% of a typical barrier) in 24, and that much higher in 11. Only 10 of the lower ones were converged saddles that lead to the products, and those were at most 0.5 eV lower.", "As a test of the program alone, VASP made r²SCAN+rVV10 single points on the same structures for 1099 steps of smaller fragments without spin. Its barriers differed from our DFT code's by a mean 0.004 eV (0.6% of their mean size), and by at most 0.03."], "outcome": "The top is a saddle that was converged on DFT's forces, with a negative curvature along its mode. DFT relaxations from its two sides gave the structures before and after it. Those could stop at 0.05 eV/Å, so either may be a shelf and no true minimum.", "top_above_the_reactants_eV": {"rev-vdW-DF2": 0.1, "r²SCAN+rVV10": 0.12, "optB88-vdW": 0.11, "RPBE": 0.13, "range": "0.03 eV, 26% of their mean size (0.02 eV without RPBE)"}, "top_above_the_free_molecule_eV": {"rev-vdW-DF2": -2.16, "r²SCAN+rVV10": -2.2, "optB88-vdW": -2.18, "RPBE": -1.08, "range": "1.12 eV, 59% of their mean size (0.04 eV without RPBE)", "signs": "agree"}, "reaction_energy_eV": {"rev-vdW-DF2": -0.15, "r²SCAN+rVV10": -0.17, "optB88-vdW": -0.13, "RPBE": -0.19, "range": "0.06 eV, 38% of their mean size (0.04 eV without RPBE)", "signs": "agree"}, "rates": {"about": "By transition-state theory, at kT/h over the highest in free energy of the top and the two sides, with no tunnelling, diffusion or count of equivalent paths. Where two fragments meet, a constant is per site, and is to be multiplied by both coverages. The adsorbate's atoms vibrate harmonically on a rigid slab, with imaginary modes and those under 50 cm⁻¹ raised to that, which understates the entropy of what is loosely bound.", "°C": [200, 300, 400], "forward": {"rev-vdW-DF2_zero_point_change_to_the_top_eV": -0.01, "rev-vdW-DF2_prefactor_over_the_top_at_300_°C_per_s": "2.4e+12", "log10_rate_constant_per_s": {"rev-vdW-DF2": [11.4, 11.6, 11.7], "r²SCAN+rVV10": [11.2, 11.4, 11.5], "optB88-vdW": [11.3, 11.5, 11.6], "RPBE": [11.0, 11.3, 11.4], "range": [0.4, 0.3, 0.3], "range_without_RPBE": [0.2, 0.2, 0.2]}}, "backward": {"rev-vdW-DF2_zero_point_change_to_the_top_eV": -0.01, "rev-vdW-DF2_prefactor_over_the_top_at_300_°C_per_s": "2.1e+12", "log10_rate_constant_per_s": {"rev-vdW-DF2": [9.7, 10.2, 10.5], "r²SCAN+rVV10": [9.3, 9.8, 10.2], "optB88-vdW": [9.8, 10.2, 10.5], "RPBE": [8.9, 9.5, 9.9], "range": [0.9, 0.7, 0.6], "range_without_RPBE": [0.5, 0.4, 0.3]}}, "from_the_gas": {"about": "Of an ideal gas that is trapped at every collision, and then either leaves or takes this step, on 15 sites a nm².", "collisions_per_site_and_s_at_10_Pa": [4600.0, 4100.0, 3800.0], "log10_chance_per_collision": {"rev-vdW-DF2": [0.0, 0.0, 0.0], "r²SCAN+rVV10": [0.0, 0.0, 0.0], "optB88-vdW": [0.0, 0.0, 0.0], "RPBE": [0.0, 0.0, 0.0], "range": [0.0, 0.0, 0.0], "range_without_RPBE": [0.0, 0.0, 0.0]}}}, "in_rev-vdW-DF2": {"apart": {"AlBr2I*": "Al to 2 Al and 1 Sc; Br to 1 Sc; I to 1 Al and 1 Sc", "AlBr2*": "Al to 2 Al and 1 Sc; Br to 1 Sc", "I*": "I to 2 Al and 1 Sc"}, "along_the_path": {"before": {"eV_against_the_top_on_the_structures_mesh": 0.0, "parting_Al1–I4_Å": 2.86, "bonded": "Al to 2 Al and 1 Sc; Br to 1 Sc; I to 1 Sc"}, "top": {"eV_against_the_top_on_the_structures_mesh": 0.0, "parting_Al1–I4_Å": 2.97, "bonded": "Al to 2 Al and 1 Sc; Br to 1 Sc; I to 1 Al and 1 Sc"}, "after": {"eV_against_the_top_on_the_structures_mesh": -0.08, "parting_Al1–I4_Å": 4.03, "bonded": "Al to 2 Al and 1 Sc; Br to 1 Sc; I to 1 Al and 1 Sc"}}, "at_the_top": {"bonds_to_the_slab_Å": {"Al1–Al(s)": [2.64, 2.79], "Al1–Sc(s)": [3.03], "Br3–Sc(s)": [2.86], "I4–Sc(s)": [3.01], "I4–Al(s)": [3.15]}, "own_bonds_Å": {"Al1–Br2": 2.3, "Al1–Br3": 2.39, "Al1–I4": 2.97}, "bader_charge_e": -0.92, "bader_charges_e": {"Al1": 1.22, "Br2": -0.76, "Br3": -0.77, "I4": -0.61}, "work_function_eV": {"clean": 4.43, "with_it": 4.87}, "d_band_centre_of_the_bonded_atoms_when_clean_eV": 1.95, "largest_move_of_a_slab_atom_Å": 0.26, "wavenumbers_cm-1": "7 29 40 45 51 62 69 90 113 148 300 403", "structure_Å": "Al1 0.00 0.00 2.08; Br2 1.11 1.30 3.62; Br3 -0.09 -2.27 2.82; I4 -2.67 1.23 2.50; Sc(s) 0.22 -2.17 -0.02; Al(s) 1.77 0.33 -0.05; Al(s) -1.16 0.31 -0.27; Sc(s) -2.65 2.78 -0.08; Al(s) -4.20 0.26 -0.08"}}, "notes": ["No barrier was sought between the gas and its adsorbed state."], "doubts": ["Some of these results are doubtful; see the notes after them."], "notes_on_the_results": {"doubts": ["On a rigid slab the saddle has no imaginary mode, so its lowest one is left out of the rates."]}, "run_times": ["a search for a fragment's poses with the learned potential PET-MAD (68 atoms): 301 s on 16 vCPUs (AMD EPYC).", "a search for a step's saddles with the learned potential PET-MAD (68 atoms): 305 s on 16 vCPUs (AMD EPYC).", "rev-vdW-DF2 search for a saddle and its ends in our DFT code, with the learned potential PET-MAD choosing the steps, 2 runs (68 atoms): 190 to 426 s each on 16 vCPUs (AMD EPYC).", "rev-vdW-DF2 relaxation of a slab in our DFT code (64 atoms): 17 s on 16 vCPUs (AMD EPYC).", "rev-vdW-DF2 single point on a slab in our DFT code, with a search for lower electronic states, 3 runs (64 to 68 atoms): 14 to 157 s each on 16 vCPUs (AMD EPYC).", "r²SCAN+rVV10 single point on a slab in our DFT code, with a search for lower electronic states, 2 runs (64 to 68 atoms): 59 to 96 s each on 16 vCPUs (AMD EPYC).", "optB88-vdW single point on a slab in our DFT code, with a search for lower electronic states, 2 runs (64 to 68 atoms): 23 to 25 s each on 16 vCPUs (AMD EPYC).", "RPBE single point on a slab in our DFT code, with a search for lower electronic states, 2 runs (64 to 68 atoms): 12 to 14 s each on 16 vCPUs (AMD EPYC).", "searches for saddles and their ends with a learned potential, and not DFT (68 atoms): 20 s on one shared H100.", "rev-vdW-DF2 force constants of an adsorbate by finite differences in our DFT code (68 atoms): 156 s on 16 vCPUs (AMD EPYC)."]}